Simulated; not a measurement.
{"formula": "MgHgSe2", "space_group": "R3m", "property": "large polarons", "method": {"name": "r²SCAN+rVV10, by Fröhlich's model and Feynman's solution of it, from the band masses, the Born charges and the vibrations at Γ, with the response to a field in r²SCAN", "program": "dft", "known_error": "In our tests on six simple semiconductors and halides, the electrons' coupling lay within 20% of the value that follows from measurements in five (listed by Devreese, arXiv:cond-mat/0004497) and was half of it in CuCl (whose measured phonon we took from memory), and holes, edges of d or f bands and compounds of Pb, Bi or Po weren't tested."}, "notes": ["Spin–orbit coupling is left out. Where the edge is made of the p, d or f levels of Hg or Se, it can change a mass severalfold, and the other values change with the mass.", "Masses are in electron masses, at the polar phonons' energy from each band edge, and α is the Fröhlich coupling. The model leaves out short-range forces, which can trap a carrier whatever its α.", "The remaining notes are on the crystal's structure and ground state.", "Without spin–orbit coupling, a narrow gap in r²SCAN+rVV10 of a compound of Sb, Te, Hg or Tl can be too wide as well as too narrow."], "caution": "Some of these results are doubtful; see the notes after them.", "structure": {"cell": {"a": 4.284, "c": 20.745}, "sites": [["Mg", "3a", 0, 0, 0], ["Hg", "3a", 0, 0, 0.4967], ["Se", "3a", 0, 0, 0.3684], ["Se", "3a", 0, 0, 0.876]], "relaxed_in": "r²SCAN+rVV10", "starting_structure": "a calculated one from the Alexandria database"}, "values": {"electron_frohlich_coupling": null, "electron_polaron_binding_meV": null, "electron_polaron_mass_m_e": null, "hole_frohlich_coupling": null, "hole_polaron_binding_meV": null, "hole_polaron_mass_m_e": null, "mean_longitudinal_polar_phonon_meV": null}, "ground_state": {"method": "r²SCAN+rVV10", "program": "dft", "energy_above_hull_meV_per_atom": 36, "magnetic_order": "none"}, "notes_on_the_results": {"notes": ["A polar vibration is so soft that the coupling depends on small errors in the forces. The lowest polar one lies at 31 cm⁻¹, and its kinetic energy is 56% Se, 27% Hg and 17% Mg. Adding (2.5 meV)² to the square of each vibration's energy changes the coupling by more than our limit of 8%.", "ε∞ is 7.18 and ε₀ is 12.9, and 1/ε∞ − 1/ε₀, as a mean over directions, is 0.0614. The longitudinal polar modes that screen most lie between 4 and 38 meV. One mean stands for them only roughly. Of all this, only ε∞ counts as a value.", "Electrons, at Γ: the conductivity mass is 0.076, and α uses ⟨√m⟩² = 0.077. Summed over the polar modes, α is 0.49, and with a mean phonon of 19 meV the length √(ħ/2mω) is 50.5 Å. The polaron is bound by 9.5 meV, and its mass is 0.083. None of these numbers for the electrons counts as a value, since they rest on that soft vibration.", "Holes, at Γ: the conductivity mass is 0.65, and α uses ⟨√m⟩² = 0.59, over 2 bands. Summed over the polar modes, α is 1.32, and with a mean phonon of 20 meV the length √(ħ/2mω) is 18.0 Å. The polaron is bound by 26.7 meV, and its mass is 0.88. With the band's anisotropy, the coupling is taken to add to the polaron's mass as α = 1.58 would in a round band. By direction and band, the masses run from about 0.073 to 5.9 or more, so one mass stands for them only roughly. None of these numbers for the holes counts as a value, since they rest on that soft vibration.", "With so narrow a calculated gap, ε∞ and a light band's mass can be far off, and the polarons' values with them."]}, "run_times": {"this_property": ["r²SCAN+rVV10 finite-difference Γ-point phonons with their ground state (4 atoms, 392 k-points): 31 s on 16 vCPUs (AMD EPYC).", "r²SCAN DFPT permittivity and Born charges with their ground state (4 atoms, 392 k-points, 392-point k-mesh for the density and further k-points of its own for the field's response): 15 s on 16 vCPUs (AMD EPYC).", "r²SCAN+rVV10 single point with band energies (4 atoms, 242 k-points, bands at 56 k-points): 26 s on 4 vCPUs (Intel Xeon).", "Together these used 14 vCPU-minutes."]}}